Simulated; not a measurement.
{"formula": "MgFeCoP2", "space_group": "I-4m2", "property": "Mössbauer parameters", "of": {"nucleus": "57Fe"}, "method": {"name": "r²SCAN", "program": "dft", "known_error": "In our tests its isomer shifts missed 37 measured ones by 0.07 mm/s on average, and its splittings were typically a quarter off, but far more in FeSi, FeP and FeSe and where d orbitals are nearly degenerate."}, "notes": ["The parameters are for atoms at rest. Velocities are for the γ ray of 14.41 keV. The splitting has the sign of eQVzz, for the excited level's tabulated quadrupole moment Q of +160 mb (Stone, IAEA, INDC(NDS)-0833, 2021).", "The isomer shift is against α-iron, at room temperature, from the density at the nucleus by a straight line that is fitted to the measured shifts of 37 sites.", "The remaining notes are on the crystal's structure and ground state.", "r²SCAN puts the magnetic metals Cr, Fe and Co too low in energy beside many of their compounds, so one that has been made can seem unstable, most of all where that element is among its competing phases."], "values": {"sites": {"Fe": {"isomer_shift_mm_per_s": 0.2, "quadrupole_splitting_mm_per_s": -0.53, "Vzz_1e21_V_per_m2": -3.16, "asymmetry": 0, "Vzz_axis": "along c"}}}, "structure": {"cell": {"a": 3.722, "c": 9.061}, "sites": [["Mg", "2a", 0, 0, 0], ["Fe", "2c", 0, 0.5, 0.25], ["Co", "2d", 0, 0.5, 0.75], ["P", "4e", 0, 0, 0.3763]], "relaxed_in": "r²SCAN", "starting_structure": "a calculated one from the Alexandria database"}, "ground_state": {"method": "r²SCAN", "program": "dft", "energy_above_hull_meV_per_atom": 59, "magnetic_order": "none"}, "notes_on_the_results": {"notes": ["By Löwdin's projections, Fe's d orbitals hold 7.23 electrons, and dxy + dx²−y² − (dxz + dyz)/2 − dz² is −0.21, with z along the axis of Vzz. These counts move charge from anions to cations, so they compare only between sites with like neighbours, and to about 0.03 electron. A positive imbalance makes Vzz more positive, but uneven p orbitals, which aren't counted, often outweigh it."]}, "run_times": {"this_property": ["r²SCAN single point with electric field gradients, 2 runs (5 atoms): 17 s (3,087 k-points) and 36 s (6,561 k-points) on 4 vCPUs (AMD EPYC).", "r²SCAN single point (5 atoms, 1,600 k-points): 19 s on 4 vCPUs (AMD EPYC).", "Together these used 4.8 vCPU-minutes."]}}